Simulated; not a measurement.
{"formula": "MnS", "space_group": "Fm-3m", "property": "the elastic constants, and the bulk, shear and Young's moduli, in HSE06+D3", "method": {"name": "small strains in HSE06, starting from the crystal as relaxed in HSE06+D3", "program": "dft", "run_in": "HSE06+D3", "as_run": ["The DFT code strained the relaxed crystal in HSE06+D3. Its stresses aren't corrected for its coarse k-mesh, since we make no such correction for a magnetic insulator."], "by_quantity": ["bulk modulus, elastic constant C₁₁, elastic constant C₁₂, elastic constant C₁₃, elastic constant C₃₃, elastic constant C₄₄, elastic constant C₆₆, isotropic Poisson's ratio, isotropic shear modulus, isotropic Young's modulus: HSE06+D3; near a switch in D3"], "in_general": "The crystal is relaxed in HSE06, with D3 dispersion if its ground state is in HSE06+D3 or has layers, chains or molecules, and strained slightly along each independent direction, in its magnetic order. Each cell's atoms are relaxed on a coarse k-mesh, and r²SCAN's change of stress on a fine one corrects for that, except in magnetic, correlated or nearly gapless insulators. The moduli are Hill's means at 0 K. The DFT code relaxes the crystal and each strained cell's atoms, and gives the stresses. Our own scripts combine them and fit the constants."}, "notes": ["The DFT code strained the relaxed crystal in HSE06+D3. Its stresses aren't corrected for its coarse k-mesh, since we make no such correction for a magnetic insulator."], "caution": "Some of these results are doubtful; see the notes after them.", "structure": {"cell": {"a": 5.114}, "sites": [["Mn", "4a", 0, 0, 0], ["S", "4b", 0.5, 0.5, 0.5]], "relaxed_in": "HSE06+D3", "starting_structure": "a measured one from the Crystallography Open Database"}, "values": {"bulk_modulus_in_HSE06+D3_in_GPa": "92 (near a switch in D3)", "shear_modulus_in_HSE06+D3_in_GPa": "54 (near a switch in D3)", "Young's_modulus_in_HSE06+D3_in_GPa": "135 (near a switch in D3)"}, "notes_on_the_results": {"notes": ["Elastic constants in GPa (atoms relaxed under strains of about 1%, averaged over magnetic domains): C₁₁ = 178, C₁₂ = 48.6, C₄₄ = 47.1.", "A polycrystal, by Hill's mean: bulk modulus 91.9 GPa, shear modulus 53.6 GPa, Young's modulus 135 GPa, Poisson's ratio 0.26."], "on_the_method": {"caveats": ["D3's coefficients change steeply with this crystal's size, which may have given it a false cell, energy, modulus or magnetic order."]}}, "run_times": {"this_calculation": ["HSE06+D3 relaxation in a fixed cell for the elastic constants, 5 runs (4 atoms, 108 k-points, spin-polarised, 1 step): 22 to 39 s each on 16 vCPUs, summing to 2.7 min."]}}